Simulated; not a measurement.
{"fragment": "SiF2", "formula": "SiF2", "face": "tetragonal WSi₂(112)", "about": "Part of a network of reactions for the thermal atomic layer deposition of WSi2 on itself. The slab was cut from the crystal at rev-vdW-DF2's lattice (a = 3.226, c = 7.858 Å), and is 8.4 Å thick, with its lowest 57% of atoms held and Si outermost. In rev-vdW-DF2 it had the lowest surface energy of 19 endings of 9 low-index faces that aren't polar, each in its smallest cell, at chemical potentials midway between those of the film's equilibria with its two neighbouring solids. In rev-vdW-DF2's tests of this slab with Cl, CO and an adatom, a finer k-mesh than the energies' moved an energy of adsorption by up to 0.005 eV (0.3%), a wider cell (where the site was the same) by 0.04 eV (2.4%), and more held layers by 0.09 eV (5.5%), where the percentages are of those energies' mean size. Its outer atoms shift off their symmetric places, in patterns that lie within 0.02 eV a cell of one another. The film is taken to be this form of the crystal, though it may grow in another, or be amorphous.", "method": "Plane-wave PAW DFT. rev-vdW-DF2 made the structures and vibrations, from starts that learned potentials proposed, and r²SCAN+rVV10, optB88-vdW and RPBE are single points on those structures. optB88-vdW is close kin to rev-vdW-DF2, so their agreement shows little, and RPBE has no dispersion, so it binds large fragments too weakly. A star marks what is adsorbed. Each fragment is alone in its cell on a clean face, where a film that grows is crowded and rough. Energies are electronic, with no zero-point energy unless they say so. The slab is W24Si60, with its lowest 48 atoms held, in a cell of 1.24 nm² by 25 Å, with a dipole correction. Its k-mesh is 2×2 shifted for structures and 3×3 for energies, which are extrapolated from a Gaussian smearing of 0.2 eV. Each energy had a search for lower electronic states. rev-vdW-DF2's also tested for a magnet, and the other methods have spin only where it found one. Free molecules and solids were relaxed in rev-vdW-DF2 too, in cells and meshes of their own, and each method has one cutoff for them and the slab. Atoms count as bonded within 1.22 times the sum of their covalent radii plus 0.1 Å, and hollows of different stacking aren't told apart. Wavenumbers are with the slab held still, so by the reduced mass the stretch of a bond to one of its atoms is too low, by up to about half where that atom is much the lighter.", "search": "The learned potential PET-MAD relaxed 112 starts, which were made by docking it at random sites. It then tried 64 changes to the lowest. Another learned potential relaxed 144 more starts. DFT relaxed 5 of the proposed structures.", "known_errors": ["Against 9 binding energies of H, O and small molecules on Ru, Rh and Ir, derived from measurements, the mean absolute error was 0.33 eV (29% of the mean size) in rev-vdW-DF2, 0.49 (43%) in r²SCAN+rVV10, 0.33 (29%) in optB88-vdW and 0.29 (25%) in RPBE. In rev-vdW-DF2, all of them were too strong. RPBE's error is mostly that of NH₃ and two alkanes, which it binds too weakly or not at all. In rev-vdW-DF2, 7 differences between them of over 0.2 eV (0.61 on average) were 25% off, and 100% had the right sign. So rev-vdW-DF2 missed our pass mark (0.2 eV and 25%, with differences under 50% off and 85% right in sign). Trends between faces are barely tested. No measured case had a halogen, a precursor or a large ligand, or was on Mo or a compound.", "A random 75 early fragments were searched again, about three times as hard and from another seed. In rev-vdW-DF2 that found a state over 0.1 eV lower (3% of a mean formation energy) in 6 of them, by at most 0.8 eV. The larger ones among them had had about 50 to 65 starts on PET-MAD, where later ones have 112."], "first_starts_that_became_something_else_on_PET-MAD": {"SiF* + F*": 16, "2 F* + Si*": 1}, "adsorption_energy_eV": {"reaction": "SiF2(g) → SiF2*", "rev-vdW-DF2": -1.85, "r²SCAN+rVV10": -2.33, "optB88-vdW": -1.83, "RPBE": -1.39, "range": "0.94 eV, 51% of their mean size (0.50 eV without RPBE)", "signs": "agree"}, "formation_energy_eV": {"reaction": "2 HF(g) + SiH4(g) → SiF2* + 3 H2(g)", "rev-vdW-DF2": -2.95, "r²SCAN+rVV10": -3.19, "optB88-vdW": -3.02, "RPBE": -2.28, "range": "0.91 eV, 32% of their mean size (0.24 eV without RPBE)", "signs": "agree"}, "desorption": {"about": "Whole, by detailed balance with an ideal gas, assuming that every collision sticks with no barrier, on 15 sites a nm². It may react sooner. The adsorbate's atoms vibrate harmonically on a rigid slab, with imaginary modes and those under 50 cm⁻¹ raised to that, which understates the entropy of what is loosely bound.", "°C": [200, 300, 400], "rev-vdW-DF2_zero_point_change_on_adsorbing_eV": 0.06, "free_energy_of_adsorption_at_10_Pa_eV": {"rev-vdW-DF2": [-0.53, -0.27, -0.02], "r²SCAN+rVV10": [-1.01, -0.76, -0.5], "optB88-vdW": [-0.51, -0.25, 0.01], "RPBE": [-0.07, 0.19, 0.44]}, "log10_rate_constant_per_s": {"rev-vdW-DF2": [-1.7, 1.5, 3.8], "r²SCAN+rVV10": [-6.8, -2.7, 0.2], "optB88-vdW": [-1.4, 1.8, 4.0], "RPBE": [3.2, 5.6, 7.2], "range": [10.0, 8.3, 7.0], "range_without_RPBE": [5.4, 4.5, 3.8]}}, "in_rev-vdW-DF2": {"bonded": "Si to 1 Si and 1 W", "bonds_to_the_slab_Å": {"Si2–Si(s)": [2.29], "Si2–W(s)": [2.51]}, "own_bonds_Å": {"F1–Si2": 1.61, "Si2–F3": 1.61}, "bader_charge_e": -0.02, "bader_charges_e": {"F1": -0.86, "Si2": 1.7, "F3": -0.86}, "work_function_eV": {"clean": 4.63, "with_it": 4.96}, "d_band_centre_of_the_bonded_atoms_when_clean_eV": -0.31, "largest_move_of_a_slab_atom_Å": 0.33, "wavenumbers_cm-1": "42 117 124 176 198 304 367 806 840", "poses_and_their_eV_above_it_on_the_structures_mesh": [["Si to 1 Si and 1 W", 0.0], ["Si to 1 Si and 1 W", 0.02], ["Si to 1 Si and 1 W", 0.05], ["Si to 2 Si", 0.15], ["Si to 3 Si", 0.27]], "structure_Å": "F1 0.00 0.00 2.19; Si2 0.92 -0.99 1.31; F3 2.04 -1.47 2.36; W(s) 1.36 -0.67 -1.14; Si(s) -0.20 -2.64 0.17"}, "run_times": ["a search for a fragment's poses with the learned potential PET-MAD (87 atoms): 498 s on 16 vCPUs (AMD EPYC).", "relaxations with a learned potential, and not DFT (87 atoms): 21 s on one shared H100.", "rev-vdW-DF2 relaxation of a slab, 6 runs (84 to 87 atoms): 26 to 122 s each on 16 vCPUs (AMD EPYC).", "rev-vdW-DF2 single point on a slab, with a search for lower electronic states, 3 runs (84 to 87 atoms): 16 to 273 s each on 16 vCPUs (AMD EPYC).", "r²SCAN+rVV10 single point on a slab, with a search for lower electronic states, 2 runs (84 to 87 atoms): 82 s each on 16 vCPUs (AMD EPYC).", "optB88-vdW single point on a slab, with a search for lower electronic states, 2 runs (84 to 87 atoms): 29 to 55 s each on 16 vCPUs (AMD EPYC).", "RPBE single point on a slab, with a search for lower electronic states, 2 runs (84 to 87 atoms): 19 to 32 s each on 16 vCPUs (AMD EPYC).", "rev-vdW-DF2 force constants of an adsorbate by finite differences in the DFT code (87 atoms): 263 s on 16 vCPUs (AMD EPYC)."]}